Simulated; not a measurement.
{"formula": "C12H12N2O5S", "space_group": "P-1", "property": "band gap", "method": {"name": "HSE06, without phonons or spin–orbit coupling, but for the values that name the coupling", "program": "dft", "known_error": ""}, "notes": ["Coordinates of k are in the reciprocal axes of the conventional cell."], "structure": {"cell": {"a": 5.556, "b": 10.484, "c": 10.557, "alpha": 89.35, "beta": 85.98, "gamma": 75.49}, "sites": [["C", "2i", 0.0986, 0.3356, 0.1181], ["C", "2i", 0.1031, 0.4901, 0.2848], ["C", "2i", 0.1081, 0.6397, 0.4421], ["C", "2i", 0.1185, 0.1235, 0.4299], ["C", "2i", 0.1199, 0.8007, 0.6013], ["C", "2i", 0.1351, 0.2838, 0.5857], ["C", "2i", 0.1431, 0.4385, 0.7441], ["C", "2i", 0.1458, 0.5934, 0.9073], ["C", "2i", 0.2206, 0.3756, 0.2122], ["C", "2i", 0.2309, 0.685, 0.5394], ["C", "2i", 0.246, 0.1649, 0.521], ["C", "2i", 0.2664, 0.4819, 0.8403], ["H", "2i", 0.1863, 0.25, 0.06], ["H", "2i", 0.1987, 0.0314, 0.3798], ["H", "2i", 0.2118, 0.8369, 0.6756], ["H", "2i", 0.2368, 0.6298, 0.9814], ["H", "2i", 0.2903, 1.0145, 0.8432], ["H", "2i", 0.3373, 0.0353, 0.1466], ["H", "2i", 0.4065, 0.3219, 0.2337], ["H", "2i", 0.426, 0.2711, 0.7001], ["H", "2i", 0.3898, 0.8833, 0.9156], ["H", "2i", 0.4123, 0.6248, 0.5613], ["H", "2i", 0.4284, 0.109, 0.5457], ["H", "2i", 0.4499, 0.4245, 0.8613], ["O", "2i", 0.0501, 0.1585, 0.8501], ["O", "2i", 0.1651, 0.0125, 0.1386], ["O", "2i", 0.3006, 0.8269, 0.2799], ["O", "2i", 0.3753, 0.7942, 0.0531], ["O", "2i", 0.4254, 0.9331, 0.84], ["N", "2i", 0.2207, 0.5296, 0.3777], ["N", "2i", 0.2507, 0.3286, 0.6765], ["S", "2i", 0.1988, 0.8616, 0.1553]], "relaxed_in": "r²SCAN+rVV10", "starting_structure": "a measured one from the Crystallography Open Database"}, "values": {"band_gap_eV": 2.48, "gap_type": "indirect", "valence_top_at": "zone-boundary point k = (0.5, 0.5, 0.5)", "conduction_bottom_at": "zone-boundary point k = (0, 0, 0.5)", "least_direct_gap_eV": 2.55, "least_direct_gap_at": "zone-boundary point k = (0.5, 0, 0.5)", "band_gap_with_spin_orbit_eV": 2.48}, "ground_state": {"method": "r²SCAN+rVV10", "program": "dft", "energy_above_hull_meV_per_atom": 194, "band_gap_eV": 1.86, "magnetic_order": "none"}, "notes_on_the_results": {"notes": ["Spin–orbit coupling doesn't change the gap in r²SCAN on this structure, and so is taken not to change HSE06's.", "The remaining notes are on the crystal's structure and ground state.", "Its volume ends 5% smaller than in the measured structure from which it began. The calculation leaves out thermal and zero-point expansion."]}, "run_times": {"this_property": ["HSE06 single point with band energies (64 atoms, 16 k-points, bands at 4 k-points): 50 s on 32 vCPUs (Intel Xeon).", "r²SCAN single point, 2 runs (64 atoms): 10 s (16 k-points) and 17 s (72 k-points) on 16 vCPUs.", "r²SCAN single point with band energies, 3 runs (64 atoms, 16 k-points): from 10 s (bands at 15 k-points) to 42 s (bands at 76 k-points) on 16 vCPUs, summing to 75 s.", "r²SCAN+SOC single point with band energies (64 atoms, 16 k-points, with a search for the band edges over many further k-points): 19 s on 16 vCPUs (AMD EPYC).", "Together these used 59 vCPU-minutes.", "Of these, the runs added for a study of the band edges with spin–orbit coupling (methods run: r²SCAN, r²SCAN+SOC) used 32 vCPU-minutes.", "A calculation may also rest on runs that weren't added for it."]}}